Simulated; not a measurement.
{"formula": "V3O2Te4", "space_group": "C2/m", "property": "plasma frequency and Fermi velocity", "method": {"name": "r²SCAN+rVV10", "program": "The DFT code and BoltzTraP2 26.3.1", "known_error": "In our tests on 28 metals, its plasma frequencies missed the measured ones by 13% in the median and were mostly too high, most of all in the magnets Fe and FeSn, at 1.7 and 2.6 times the measured."}, "notes": ["BoltzTraP2 interpolated the bands from 765 irreducible k-points. The sums over the Fermi surface are at 300 K, without spin–orbit coupling. The plasma frequency is Drude's, unscreened. All electrons are taken to have one mean free path λ, which isn't calculated. Correlations that make electrons heavier are left out.", "These are the figures of the magnetic order that is given, and can change much with that order.", "The remaining notes are on the crystal's structure and ground state.", "r²SCAN+rVV10 can give a metal moments that are too large, or that the real one lacks, and can choose the wrong order.", "r²SCAN's large moments on V made several metals' volumes over 5% too large in our tests."], "caution": "Some of these results are doubtful; see the notes after them.", "structure": {"cell": {"a": 14.081, "b": 3.189, "c": 10.703, "beta": 117.67}, "sites": [["V", "2a", 0, 0, 0], ["V", "4i", 0.3022, 0, 0.6319], ["O", "4i", 0.2731, 0, 0.4232], ["Te", "4i", 0.0087, 0, 0.2711], ["Te", "4i", 0.3206, 0, 0.8987]], "relaxed_in": "r²SCAN+rVV10", "starting_structure": "a calculated one, made by putting other elements into a structure from the Materials Project or the Crystallography Open Database and relaxing it with the learned potential PET-OMat"}, "values": {"plasma_frequency_eV": 3.28, "rms_fermi_velocity_1e5_m_per_s": 4.46, "resistivity_times_mean_free_path_1e-16_ohm_m2": 33.4, "lowest_plasma_frequency_eV": 0.68, "highest_plasma_frequency_eV": 5.54, "resistivity_times_mean_free_path_along_best_axis_1e-16_ohm_m2": 14.3, "resistivity_times_mean_free_path_along_worst_axis_1e-16_ohm_m2": 181, "spin_polarisation_of_current_percent": -73}, "ground_state": {"method": "r²SCAN+rVV10", "program": "dft", "energy_above_hull_meV_per_atom": 201, "magnetic_order": "ferromagnetic", "kind_of_order_is_decided_in_this_method": false}, "notes_on_the_results": {"notes": ["The plasma frequency is 5.54 eV along b, 0.99 at 14° from the normal to the ab plane and 0.68 at 14° from a, with a root mean square of 3.28.", "The resistivity times λ is 14.3 × 10⁻¹⁶ Ω m² along b, 69.1 at 13° from the normal to the ab plane and 181 at 13° from a, with a harmonic mean of 33.4.", "The mean plasma frequency is 1.21 eV for the majority spin and 3.04 eV for the minority spin, which add in squares. In these sums the two spins have 0.43 and 0.06 states per eV and atom, with root-mean-square velocities of 1.76 and 12.0 × 10⁵ m/s. With one relaxation time, the current's spin polarisation is 73%, in favour of the minority spin.", "Its free electrons move almost only along one direction. Such a metal often opens a gap by a Peierls distortion, which needs a larger cell or less symmetry than the relaxation allows.", "The remaining notes are on the crystal's structure and ground state.", "The crystal's relaxation moved far from the starting structure.", "The magnetic order is undecided, since the lowest states are too close to rank with confidence."]}, "run_times": {"this_property": ["r²SCAN+rVV10 single point with band energies, 5 runs (9 atoms, 768 k-points, spin-polarised): from 37 s (bands at 111 k-points) to 62 s (bands at 765 k-points) on 16 vCPUs (AMD EPYC), summing to 4.2 min.", "BoltzTraP2, band interpolation and Boltzmann transport, 3 runs (9 atoms): from 8 s (12 bands, 111 irreducible k-points) to 12 s (13 bands, 765 irreducible k-points) on 4 vCPUs (AMD EPYC), summing to 29 s.", "Together these used 69 vCPU-minutes."]}}